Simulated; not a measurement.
{"series": "Core levels of the products of the adsorption of the compounds MF6 on aminated monoclinic HfO₂(001), with 3.8 bridging NH₂ and 3.8 bridging OH per nm²", "what_changes": "the central atom M", "about": "These values are gathered from the members' own records, and the series may have further members that aren't given here. A pair of members is compared in the methods that have both. The methods disagree on it if two put it in opposite orders, each by more than any stated margin, and it's otherwise too close to tell if one is within that margin. Signs are counted likewise. A percentage is null where the mean size is within the margin. Agreement between methods doesn't show that they're right.", "quantities": [{"quantity": "shift of the named atom's line from the free molecule's, in eV", "methods_and_checks": ["Plane-wave PAW DFT in VASP 6.6.1, as the difference of total energies with and without a core hole, corrected on a surface for the hole's periodic images. Each functional takes the same structure, which r²SCAN+rVV10 in our DFT code relaxed, mostly from a learned potential's proposal. Each element's binding energies are tied to one measured line, so the functionals' agreement on their size shows little, and it's their changes between members that test them. The runs have a frozen core, and on our test molecules r²SCAN's 2p shifts of Al, Si, P and S were on average 6 to 7% larger than all-electron PySCF's, by up to 0.6 eV, and some metals' were off by as large a share or more. A small shift whose initial- and final-state parts nearly cancel can be off by a larger one. A member with unlike atoms of an element gives the sort that its note names. Unless the quantity names an element, that atom can be of another element from one member to the next, as the one that binds comes first. Outside metals each face has its own zero, its vacuum level, so a change of binding energy between faces includes that of their potentials, and spectra wouldn't show it as it stands. Members can differ in their site and coverage, and their own records have the known errors."], "members": [{"member": "MoF6", "note": "3d5/2 of Mo in F5Mo, bonded to 5 F, and to O of the surface; counted from free MoF6's Mo bonded to 6 F; its own record has a doubt; its sort is unchecked against measurements. Its energy was slow to settle, probably as electrons drifted into a level that the hole pulls down, so every functional's value may include some or all of that transfer. Its values, but for PBEsol's, are from a second start, which stops sooner, with less transfer of electrons, and where a transfer is real the first may be the better.", "r²SCAN": -5.12, "HSE06": -5.17, "PBEsol": -5.06}, {"member": "WF6", "note": "4f7/2 of W in F5W, bonded to 5 F, and to N and O of the surface; counted from free WF6's W bonded to 6 F; its own record has a doubt; its sort is unchecked against measurements. Its energy was slow to settle, probably as electrons drifted into a level that the hole pulls down, so every functional's value may include some or all of that transfer.", "r²SCAN": -4.53, "HSE06": -4.61, "PBEsol": -4.38}], "agreement": {"margin": 0.1, "all methods": {"on_each_member's_sign": {"agree": 2, "disagree": 0}, "on_each_pair's_order": {"agree": 1, "disagree": 0}}, "HSE06 against r²SCAN": {"on_each_member's_sign": {"agree": 2, "disagree": 0}, "on_each_pair's_order": {"agree": 1, "disagree": 0}, "mean_difference": -0.065, "mean_absolute_difference_as_percent_of_the_mean_size": 1.3, "mean_absolute_difference_in_changes_between_members_as_percent_of_their_mean_size": 5.1}, "PBEsol against r²SCAN": {"on_each_member's_sign": {"agree": 2, "disagree": 0}, "on_each_pair's_order": {"agree": 1, "disagree": 0}, "mean_difference": 0.105, "mean_absolute_difference_as_percent_of_the_mean_size": 2.2, "mean_absolute_difference_in_changes_between_members_as_percent_of_their_mean_size": 15.3}}}, {"quantity": "F 1s binding energy from the clean face's vacuum level, in eV", "methods_and_checks": ["Plane-wave PAW DFT in VASP 6.6.1, as the difference of total energies with and without a core hole, corrected on a surface for the hole's periodic images. Each functional takes the same structure, which r²SCAN+rVV10 in our DFT code relaxed, mostly from a learned potential's proposal. Each element's binding energies are tied to one measured line, so the functionals' agreement on their size shows little, and it's their changes between members that test them. The runs have a frozen core, and on our test molecules r²SCAN's 2p shifts of Al, Si, P and S were on average 6 to 7% larger than all-electron PySCF's, by up to 0.6 eV, and some metals' were off by as large a share or more. A small shift whose initial- and final-state parts nearly cancel can be off by a larger one. A member with unlike atoms of an element gives the sort that its note names. Unless the quantity names an element, that atom can be of another element from one member to the next, as the one that binds comes first. Outside metals each face has its own zero, its vacuum level, so a change of binding energy between faces includes that of their potentials, and spectra wouldn't show it as it stands. Members can differ in their site and coverage, and their own records have the known errors."], "members": [{"member": "MoF6", "note": "1s of F, bonded to 2 Hf of the surface; its sort is unchecked against measurements", "r²SCAN": 689.51, "HSE06": 689.43, "PBEsol": 689.42}, {"member": "WF6", "note": "1s of F, bonded to 2 Hf of the surface; its sort is unchecked against measurements", "r²SCAN": 689.27, "HSE06": 689.2, "PBEsol": 689.24}], "agreement": {"margin": 0.1, "all methods": {"on_each_member's_sign": {"agree": 2, "disagree": 0}, "on_each_pair's_order": {"agree": 1, "disagree": 0}}, "HSE06 against r²SCAN": {"on_each_member's_sign": {"agree": 2, "disagree": 0}, "on_each_pair's_order": {"agree": 1, "disagree": 0}, "mean_difference": -0.075, "mean_absolute_difference_as_percent_of_the_mean_size": 0.0, "mean_absolute_difference_in_changes_between_members_as_percent_of_their_mean_size": 4.2}, "PBEsol against r²SCAN": {"on_each_member's_sign": {"agree": 2, "disagree": 0}, "on_each_pair's_order": {"agree": 1, "disagree": 0}, "mean_difference": -0.06, "mean_absolute_difference_as_percent_of_the_mean_size": 0.0, "mean_absolute_difference_in_changes_between_members_as_percent_of_their_mean_size": 25.0}}}, {"quantity": "shift from the substrate's own line, of a surface atom that the species has changed, in eV", "methods_and_checks": ["Plane-wave PAW DFT in VASP 6.6.1, as the difference of total energies with and without a core hole, corrected on a surface for the hole's periodic images. Each functional takes the same structure, which r²SCAN+rVV10 in our DFT code relaxed, mostly from a learned potential's proposal. Each element's binding energies are tied to one measured line, so the functionals' agreement on their size shows little, and it's their changes between members that test them. The runs have a frozen core, and on our test molecules r²SCAN's 2p shifts of Al, Si, P and S were on average 6 to 7% larger than all-electron PySCF's, by up to 0.6 eV, and some metals' were off by as large a share or more. A small shift whose initial- and final-state parts nearly cancel can be off by a larger one. A member with unlike atoms of an element gives the sort that its note names. Unless the quantity names an element, that atom can be of another element from one member to the next, as the one that binds comes first. Outside metals each face has its own zero, its vacuum level, so a change of binding energy between faces includes that of their potentials, and spectra wouldn't show it as it stands. Members can differ in their site and coverage, and their own records have the known errors."], "members": [{"member": "MoF6", "note": "4f7/2 of surface Hf bonded to 5 O and N, and to F of the species; its sort is unchecked against measurements", "r²SCAN": -0.14, "HSE06": -0.12, "PBEsol": -0.14}, {"member": "WF6", "note": "4f7/2 of surface Hf bonded to 5 O, and to F of the species; its sort is unchecked against measurements", "r²SCAN": 0.01, "HSE06": 0.03, "PBEsol": 0.03}], "agreement": {"margin": 0.1, "all methods": {"on_each_member's_sign": {"agree": 1, "disagree": 0, "too_close_to_tell": 1}, "on_each_pair's_order": {"agree": 1, "disagree": 0}}, "HSE06 against r²SCAN": {"on_each_member's_sign": {"agree": 1, "disagree": 0, "too_close_to_tell": 1}, "on_each_pair's_order": {"agree": 1, "disagree": 0}, "mean_difference": 0.02, "mean_absolute_difference_as_percent_of_the_mean_size": null, "mean_absolute_difference_in_changes_between_members_as_percent_of_their_mean_size": 0.0}, "PBEsol against r²SCAN": {"on_each_member's_sign": {"agree": 1, "disagree": 0, "too_close_to_tell": 1}, "on_each_pair's_order": {"agree": 1, "disagree": 0}, "mean_difference": 0.01, "mean_absolute_difference_as_percent_of_the_mean_size": null, "mean_absolute_difference_in_changes_between_members_as_percent_of_their_mean_size": 13.3}}}]}